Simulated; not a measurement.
{"formula": "Sr2PbSnSe4", "space_group": "P2/m", "property": "spin–orbit splittings at the band edges", "method": {"name": "r²SCAN with spin–orbit coupling", "program": "dft", "known_error": "In our tests on 11 semiconductors with no atom heavier than tellurium, r²SCAN's split-off energies were typically 5% under the measured ones (in Carrier and Wei, arXiv:cond-mat/0403409), while its gaps are usually too narrow, and its spin splittings have had only one test against measurement (Sakano et al., arXiv:1205.3005)."}, "notes": ["The bands, and so the gap, were made self-consistent with spin–orbit coupling, with no atom moved.", "The crystal has an inversion, which with time reversal keeps every level twofold, so no band's spins are split.", "Coordinates of k are in the reciprocal axes of the conventional cell.", "The remaining notes are on the crystal's structure and ground state.", "Without spin–orbit coupling, the gap in r²SCAN+rVV10 of a compound of Pb, Bi or Po can be far wider than the real one, as it is in PbTe and Bi₂Te₃.", "With spin–orbit coupling a gap in r²SCAN+rVV10 is usually too narrow, so it needn't be nearer the real one than the gap without."], "structure": {"cell": {"a": 7.553, "b": 4.362, "c": 7.586, "beta": 109.39}, "sites": [["Sr", "1a", 0, 0, 0], ["Sr", "1e", 0.5, 0.5, 0], ["Pb", "1f", 0, 0.5, 0.5], ["Sn", "1g", 0.5, 0, 0.5], ["Se", "2m", 0.2522, 0, 0.7483], ["Se", "2n", 0.2539, 0.5, 0.2535]], "relaxed_in": "r²SCAN+rVV10", "starting_structure": "a calculated one from the Alexandria database"}, "values": {"r²SCAN_gap_without_the_coupling_eV": 1.53, "r²SCAN_gap_with_the_coupling_eV": 1.29, "valence_top_at": "zone-boundary point k = (0, 0, 0.5)", "conduction_bottom_at": "zone-boundary point k = (0, 0, 0.5)", "valence_spin_splitting_meV": 0, "valence_spin_splitting_coefficient_α_eV_Å": 0, "conduction_spin_splitting_meV": 0, "conduction_spin_splitting_coefficient_α_eV_Å": 0}, "ground_state": {"method": "r²SCAN+rVV10", "program": "dft", "energy_above_hull_meV_per_atom": 50, "magnetic_order": "none"}, "notes_on_the_results": {"notes": ["Without the coupling, neither edge is a threefold level that lies clear of the other bands, so no split-off energy is given."]}, "run_times": {"this_property": ["r²SCAN single point, 2 runs (8 atoms): 11 s (48 k-points) and 18 s (168 k-points) on 4 vCPUs (Intel Xeon).", "r²SCAN single point with band energies, 2 runs (8 atoms, 48 k-points): 16 s (bands at 17 k-points) and 41 s (bands at 110 k-points) on 4 vCPUs (Intel Xeon).", "r²SCAN+SOC single point with band energies (8 atoms, 48 k-points, with a search for the band edges over many further k-points): 11 s on 16 vCPUs (Intel Xeon).", "Together these used 8.7 vCPU-minutes."]}}